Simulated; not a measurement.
{"fragment": "AlH(CH3)", "formula": "AlCH4", "covered_by": "CH3*, 12 in the cell, or 8.6 a nm²", "face": "Al₃Ti(110)", "about": "Part of a network of reactions for the thermal atomic layer deposition of Al3Ti on itself. The slab was cut from the crystal at rev-vdW-DF2's lattice (a = 3.833, c = 8.610 Å), and is 8.1 Å thick, with its lowest 57% of atoms held and Al outermost. In rev-vdW-DF2 it had the lowest surface energy of 23 endings of 9 low-index faces that aren't polar, each in its smallest cell, at chemical potentials midway between those of the film's equilibria with its two neighbouring solids. In rev-vdW-DF2's tests of this slab with Cl, CO and an adatom, a finer k-mesh than the energies' moved an energy of adsorption by up to 0.03 eV (1.9%), a wider cell (where the site was the same) by 0.007 eV (0.5%), and more held layers by 0.07 eV (4.5%), where the percentages are of those energies' mean size.", "method": "Plane-wave PAW DFT in our DFT code. rev-vdW-DF2 made the structures and vibrations, from starts that learned potentials proposed, and r²SCAN+rVV10, optB88-vdW and RPBE are single points on those structures. optB88-vdW is close kin to rev-vdW-DF2, so their agreement shows little. RPBE has no dispersion, so it binds large fragments too weakly, to the slab and to each other. A star marks what is adsorbed. Energies are electronic, with no zero-point energy unless they say so. PET-MAD ran with D3 dispersion. The slab is Al66Ti18, with its lowest 48 atoms held, in a cell of 1.40 nm² by 25 Å, with a dipole correction. Its k-mesh is 2×2 shifted for structures and 3×3 shifted for energies, which are extrapolated from a Gaussian smearing of 0.2 eV. Each energy had a search for lower electronic states. rev-vdW-DF2's also tested for a magnet, and the other methods have spin only where it found one. In a bond or a structure the slab's atoms are marked (s) and the layer's (l), and z is from the slab's highest atom under the layer alone. Atoms count as bonded within 1.22 times the sum of their covalent radii plus 0.1 Å, and hollows of different stacking aren't told apart. Wavenumbers are with the slab held still, so by the reduced mass the stretch of a bond to one of its atoms is too low, by up to about half where that atom is much the lighter. The layer is held still too, so the stretch of a heavy atom's bond to one of its light atoms can be several times too low. The layer's copies are spectators, and whatever the equation names is added to them. Every structure has that same count, which stay whole on the slab but are arranged anew, and its energy is taken against the layer alone, as its own search arranged it, which needn't be the lowest way. What is added can squeeze the spectators into the rest of a small cell, which can cost more than on a wide face at this coverage. Only a metal atom that is added, bare or in a complex, may bond to spectators, and not if one of its ligands is their like. Any other bond to one counts as another species, and so as another step. Whether such a layer would form, or last at a process's temperature, isn't tested here.", "the_layer_alone_in_rev-vdW-DF2": {"copies_by_their_bonds": {"C to 1 Al": 12}}, "known_errors": ["Against 9 binding energies of H, O and small molecules on Ru, Rh and Ir, derived from measurements, the mean absolute error was 0.33 eV (29% of the mean size) in rev-vdW-DF2, 0.49 (43%) in r²SCAN+rVV10, 0.33 (29%) in optB88-vdW and 0.29 (25%) in RPBE. In rev-vdW-DF2, all of them were too strong. RPBE's error is mostly that of NH₃ and two alkanes, which it binds too weakly or not at all. In rev-vdW-DF2, 7 differences between them of over 0.2 eV (0.61 on average) were 25% off, and 100% had the right sign. So rev-vdW-DF2 missed our pass mark (0.2 eV and 25%, with differences under 50% off and 85% right in sign). Trends between faces are barely tested. No measured case had a halogen, a precursor or a large ligand, or was on Mo or a compound.", "In all 26 whole reactions that were checked against tabulated enthalpies (of metal halides, carbonyls and RuO₄), all four methods put the way from the gaseous precursor to the film too far uphill, by a mean 1.6 to 1.9 eV a molecule (47% to 57% of the mean size). Their spread doesn't show this error, and how it's shared among the steps is unknown.", "That check is of clean faces. Among spectators only two values were checked, water's binding among O on Ru and CO's barrier to burning among O on Rh (with 0.44 of a layer, against the measured 0.5), and the mean absolute error was 0.18 eV (20% of the mean size) in rev-vdW-DF2, 0.33 (37%) in r²SCAN+rVV10, 0.18 (21%) in optB88-vdW and 0.27 (30%) in RPBE. These are too few for a pass.", "A lower arrangement may exist. A fragment that is no step's reactant has seldom had such a start.", "Of 161 random states and tops on covered faces, a search twice as long from another seed found one lower by over 0.1 eV for 29 (18%), by 1.12 eV at most, and only a higher one for 25. It found one for 1 of the 2 that had none.", "In 14 random cases with no spin in the narrower cells, VASP's r²SCAN+rVV10 gave the saddles' heights over their two ends within 0.008 eV of this program's on average (1.0% of their mean size), and 0.04 eV at worst."], "search": "The learned potential PET-MAD relaxed 68 starts, and then 32 changes to the lowest. Some were set aside, as a spectator rose out of contact with the slab (26 starts); one of the slab's atoms left its site (17 starts); it bonded to a spectator (17 starts). Another learned potential relaxed the lowest again. DFT relaxed 5 of the proposed structures.", "reaction": "Al(solid) + CH4(g) → AlH(CH3)*", "its_energy_eV": {"covered": {"rev-vdW-DF2": 0.7, "r²SCAN+rVV10": 0.66, "optB88-vdW": 0.71, "RPBE": 1.82, "range": "1.16 eV, 119% of their mean size (0.05 eV without RPBE)", "signs": "agree"}, "clean": {"rev-vdW-DF2": -0.17, "r²SCAN+rVV10": -0.22, "optB88-vdW": -0.26, "RPBE": 0.16}}, "rise_from_the_clean_face_eV": {"rev-vdW-DF2": 0.88, "r²SCAN+rVV10": 0.88, "optB88-vdW": 0.98, "RPBE": 1.67, "range": "0.79 eV, 72% of their mean size (0.10 eV without RPBE)", "signs": "agree"}, "in_rev-vdW-DF2": {"bonded": "Al to 5 Al and 1 Ti; H to 1 Ti", "bonded_on_the_clean_face": "Al to 3 Al and 1 Ti; H to 1 Al", "bonds_to_the_slab_Å": {"Al1–Al(s)": [2.61, 2.95, 2.99, 3.0, 3.01], "Al1–Ti(s)": [2.67], "H6–Ti(s)": [1.8]}, "own_bonds_Å": {"Al1–C2": 1.98, "C2–H3": 1.1, "C2–H4": 1.1, "C2–H5": 1.1, "Al1–H6": 1.81}, "bader_charge_e": "not given, as its basins were doubtful", "work_function_eV": {"the_layer_alone": 4.42, "with_it": 4.46}, "wavenumbers_cm-1": "118 155 196 213 218 311 362 596 655 658 957 1165 1404 1406 1480 2957 3031 3048", "to_the_nearest_spectators_Å": ["H4–H(l) 2.04", "H5–H(l) 2.10", "H3–H(l) 2.28"], "structure_Å": "Al1 0.00 0.00 0.70; C2 -0.24 0.38 2.63; H3 -1.08 1.07 2.78; H4 0.67 0.86 3.03; H5 -0.43 -0.53 3.22; H6 1.68 0.49 0.23; Ti(s) 1.33 0.63 -1.54; Al(s) -1.44 0.67 -1.38; Al(s) -0.03 -3.01 0.59; Al(s) -2.37 -1.67 -0.07; Al(s) 2.41 -1.51 -0.07; Al(s) -0.03 2.89 -0.05; H(l) 0.47 2.85 2.60; H(l) 0.47 -2.42 3.11; H(l) -3.23 1.68 2.33"}, "doubts": ["Some of these results are doubtful; see the notes after them."], "notes_on_the_results": {"doubts": ["AlH(CH3)*, with the layer, moves an atom of the slab by about 1.65 Å, so it doesn't simply lie on the face as that was cut.", "In rev-vdW-DF2 2 of 5 starts of AlH(CH3)* didn't stay as they were. The lowest of those moved an atom of the surface by 1.8 Å, 0.45 eV above the given state.", "The layer itself may not last. In rev-vdW-DF2 a structure of it in which one of the slab's atoms left its site lay 0.73 eV lower, and was set aside."]}, "run_times": ["a search for a fragment's layers with the learned potential PET-MAD (172 atoms): 10,396 s on 16 vCPUs (AMD EPYC).", "anneals by molecular dynamics, and relaxations with a learned potential, and not DFT (132 atoms): 80 s on one shared H100.", "relaxations with a learned potential, and not DFT, 2 runs (132 to 138 atoms): 1 to 3 s each on one shared H100.", "rev-vdW-DF2 relaxation of a slab in our DFT code, 10 runs (132 to 138 atoms): 74 to 1,182 s each on 16 vCPUs (AMD EPYC, Intel Xeon).", "rev-vdW-DF2 single point on a slab in our DFT code, with a search for lower electronic states, 5 runs (132 to 138 atoms): 18 to 230 s each on 16 vCPUs (AMD EPYC, Intel Xeon).", "a search for a fragment's poses with the learned potential PET-MAD (90 atoms): 169 s on 16 vCPUs (AMD EPYC).", "a search for a fragment's poses among spectators with the learned potential PET-MAD (138 atoms): 988 s on 16 vCPUs (Intel Xeon).", "r²SCAN+rVV10 single point on a slab in our DFT code, with a search for lower electronic states, 3 runs (132 to 138 atoms): 104 to 167 s each on 16 vCPUs (AMD EPYC).", "optB88-vdW single point on a slab in our DFT code, with a search for lower electronic states, 3 runs (132 to 138 atoms): 51 to 65 s each on 16 vCPUs (AMD EPYC, Intel Xeon).", "RPBE single point on a slab in our DFT code, with a search for lower electronic states, 3 runs (132 to 138 atoms): 31 to 49 s each on 16 vCPUs (AMD EPYC).", "rev-vdW-DF2 force constants of an adsorbate by finite differences in our DFT code (138 atoms): 475 s on 16 vCPUs (AMD EPYC)."]}